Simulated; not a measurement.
{"series": "Cl in place of Al at the grain boundaries of NiAl (CsCl type)", "what_changes": "the boundary", "about": "These values are gathered from the members' own records, and the series may have further members that aren't given here. A pair of members is compared in the methods that have both. The methods disagree on it if two put it in opposite orders, each by more than any stated margin, and it's otherwise too close to tell if one is within that margin. Signs are counted likewise. A percentage is null where the mean size is within the margin. Agreement between methods doesn't show that they're right.", "quantities": [{"quantity": "segregation energy, in eV: the guest's lowest form at the boundary less its lowest in the bulk, so negative where it's bound", "methods_and_checks": ["r²SCAN relaxations, from a learned potential's search, with the other methods as single points on those structures, scaled to their own lattices. They're at 0 K, with one guest in a small periodic cell. A guest is kept to its named sort of site, in the bulk too, though it may prefer another. In our tests on 6 cases in conducting compounds, twice the area moved the lowest segregation energy by 0.03 eV on average (3% of the mean size, and at most 0.05 eV), and the change in the work of separation by 0.02 eV on average (2% of the mean size, and at most 0.03 eV). Harder searches on other potentials found a form over 0.05 eV lower, in the bulk or at the boundary, in 1 of 20 random cases, and on the faces in 1 of 20. The wider cells were of NiAl, RuAl and TiN, the searches were in those, ZrN and TaN, and neither had a silicide or an antisite. Too few measurements could be compared to pass or fail our segregation energies in conducting compounds. Against the only one, a loosely measured free energy in NiAl, r²SCAN bound the guest too strongly, by 438% of the measured size."], "members": [{"member": "Σ3 (112)[1-10] symmetric tilt boundary", "r²SCAN": -0.75, "PBEsol": -0.69, "RPBE": -0.65}, {"member": "Σ3 (111)[1-10] symmetric tilt boundary", "r²SCAN": -1.01, "PBEsol": -0.86, "RPBE": -0.87}, {"member": "Σ7 (321)[-111] symmetric tilt boundary", "r²SCAN": -1.68, "PBEsol": -1.36, "RPBE": -1.42}, {"member": "Σ5 (210)[001] symmetric tilt boundary", "r²SCAN": -2.09, "PBEsol": -1.83, "RPBE": -1.75}, {"member": "Σ9 (221)[1-10] symmetric tilt boundary", "r²SCAN": -1.73, "PBEsol": -1.5, "RPBE": -1.5}, {"member": "Σ5 (310)[001] symmetric tilt boundary", "r²SCAN": -2.09, "PBEsol": -1.84, "RPBE": -1.83}], "agreement": {"margin": 0.05, "all methods": {"on_each_member's_sign": {"agree": 6, "disagree": 0}, "on_each_pair's_order": {"agree": 13, "disagree": 0, "too_close_to_tell": 2}}, "PBEsol against r²SCAN": {"on_each_member's_sign": {"agree": 6, "disagree": 0}, "on_each_pair's_order": {"agree": 13, "disagree": 0, "too_close_to_tell": 2}, "mean_difference": 0.212, "mean_absolute_difference_as_percent_of_the_mean_size": 13.6, "mean_absolute_difference_in_changes_between_members_as_percent_of_their_mean_size": 16.5}, "RPBE against r²SCAN": {"on_each_member's_sign": {"agree": 6, "disagree": 0}, "on_each_pair's_order": {"agree": 13, "disagree": 0, "too_close_to_tell": 2}, "mean_difference": 0.222, "mean_absolute_difference_as_percent_of_the_mean_size": 14.2, "mean_absolute_difference_in_changes_between_members_as_percent_of_their_mean_size": 15.9}}}, {"quantity": "change in the ideal work of separation, in eV for each guest, when the boundary is parted into two free faces, with the guest in its lowest form on or just under either face", "methods_and_checks": ["r²SCAN relaxations, from a learned potential's search, with the other methods as single points on those structures, scaled to their own lattices. They're at 0 K, with one guest in a small periodic cell. A guest is kept to its named sort of site, in the bulk too, though it may prefer another. In our tests on 6 cases in conducting compounds, twice the area moved the lowest segregation energy by 0.03 eV on average (3% of the mean size, and at most 0.05 eV), and the change in the work of separation by 0.02 eV on average (2% of the mean size, and at most 0.03 eV). Harder searches on other potentials found a form over 0.05 eV lower, in the bulk or at the boundary, in 1 of 20 random cases, and on the faces in 1 of 20. The wider cells were of NiAl, RuAl and TiN, the searches were in those, ZrN and TaN, and neither had a silicide or an antisite. Too few measurements could be compared to pass or fail our changes to cohesion in conducting compounds. r²SCAN had the right sign for 0 of 2 guests that mechanical tests find to strengthen NiAl's boundaries, or for 2 of 2 with the guest left where the cut finds it. No other compound was checked."], "members": [{"member": "Σ3 (112)[1-10] symmetric tilt boundary", "r²SCAN": -4.69, "PBEsol": -4.05, "RPBE": -4.46}, {"member": "Σ3 (111)[1-10] symmetric tilt boundary", "note": "So its faces are metastable, and the value of a guest that disturbs them is unsure by up to about 0.7 eV.", "r²SCAN": -4.42, "PBEsol": -3.91, "RPBE": -4.26}, {"member": "Σ7 (321)[-111] symmetric tilt boundary", "r²SCAN": -3.39, "PBEsol": -3.08, "RPBE": -3.29}, {"member": "Σ5 (210)[001] symmetric tilt boundary", "note": "A form on the faces that relaxed about 0.2 eV lower isn't counted, since in it the guest and another defect lie apart. In r²SCAN, on the faces, the cell without the guest is magnetic, which may be an artefact.", "r²SCAN": -3.26, "PBEsol": -2.84, "RPBE": -3.29}, {"member": "Σ9 (221)[1-10] symmetric tilt boundary", "note": "A form that counts on the faces moves three or more of the host's atoms by over 0.6 Å in this narrow cell, so its energy may depend on the coverage. ", "r²SCAN": -4.09, "PBEsol": -3.67, "RPBE": -3.65}, {"member": "Σ5 (310)[001] symmetric tilt boundary", "note": "A form on the faces that relaxed about 0.2 eV lower isn't counted, since in it the guest and another defect lie apart. In r²SCAN, on the faces, the cell without the guest is magnetic, which may be an artefact.", "r²SCAN": -3.17, "PBEsol": -2.73, "RPBE": -3.15}], "agreement": {"margin": 0.05, "all methods": {"on_each_member's_sign": {"agree": 6, "disagree": 0}, "on_each_pair's_order": {"agree": 14, "disagree": 0, "too_close_to_tell": 1}}, "PBEsol against r²SCAN": {"on_each_member's_sign": {"agree": 6, "disagree": 0}, "on_each_pair's_order": {"agree": 15, "disagree": 0}, "mean_difference": 0.457, "mean_absolute_difference_as_percent_of_the_mean_size": 11.9, "mean_absolute_difference_in_changes_between_members_as_percent_of_their_mean_size": 16.5}, "RPBE against r²SCAN": {"on_each_member's_sign": {"agree": 6, "disagree": 0}, "on_each_pair's_order": {"agree": 14, "disagree": 0, "too_close_to_tell": 1}, "mean_difference": 0.153, "mean_absolute_difference_as_percent_of_the_mean_size": 4.3, "mean_absolute_difference_in_changes_between_members_as_percent_of_their_mean_size": 25.8}}}]}